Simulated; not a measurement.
{"formula": "RaMnS3", "space_group": "P6_3/mmc", "property": "electric field gradients and quadrupole couplings", "method": {"name": "r²SCAN", "program": "dft", "known_error": "In our tests on 74 crystals, none a known magnet or with a U, 83 quadrupole couplings lay typically 10% from the measured ones, but small ones can be far off, and in four salts with nearly degenerate d orbitals Fe's Mössbauer splittings were mostly 1.6 to 3 times too large."}, "notes": ["The gradients are for atoms at rest. Vzz is the tensor's principal value of largest size. A coupling is the size of eQVzz/h, for the isotope's tabulated quadrupole moment Q (Stone, IAEA, INDC(NDS)-0833, 2021).", "We haven't compared a gradient at Ra with measurement, so the known error doesn't cover it.", "The gradients are those of the magnetic state, whose order, uneven filling of the orbitals or slight distortion can give a site a gradient or an asymmetry that the structure's symmetry forbids. Where it makes a site's atoms differ, the largest is given. An NQR line leaves out the hyperfine field of that order, which would split it.", "The values leave out spin–orbit coupling.", "The remaining notes are on the crystal's structure and ground state.", "Nearly all the compounds of Ra from which the hull is built are copies of like elements' compounds, so a missing competing phase is likelier than usual.", "r²SCAN can choose the wrong magnetic order, or give one to a crystal that really has none."], "caution": "The crystal's structure or ground state is in some doubt; see the notes after the results.", "values": {"sites": {"Ra": {"Vzz_1e21_V_per_m2": 20.3, "asymmetry": 0.0}, "Mn": {"Vzz_1e21_V_per_m2": -0.94, "asymmetry": 0.01, "Vzz_axis": "along c", "isotope": "55Mn", "quadrupole_coupling_size_MHz": 7.5, "highest_NQR_line_MHz": 2.25}, "S": {"Vzz_1e21_V_per_m2": -9.66, "asymmetry": 0.17, "isotope": "33S", "quadrupole_coupling_size_MHz": 16.2, "highest_NQR_line_MHz": 8.15}}}, "structure": {"cell": {"a": 6.83, "c": 5.768}, "sites": [["Ra", "2c", "1/3", "2/3", 0.25], ["Mn", "2a", 0, 0, 0], ["S", "6h", 0.8433, 0.6866, 0.25]], "relaxed_in": "r²SCAN", "starting_structure": "a guess, made by putting other elements into another crystal's structure, with its cell estimated from like compounds, by learned potentials and a fit to DFT's volumes"}, "ground_state": {"method": "r²SCAN", "program": "dft", "energy_above_hull_meV_per_atom": 0, "magnetic_order": "antiferromagnetic"}, "notes_on_the_results": {"notes": ["Among the atoms of Mn, Vzz lies along 2 different directions.", "By Löwdin's projections, Mn's d orbitals hold 5.43 electrons, and dxy + dx²−y² − (dxz + dyz)/2 − dz² is −0.03, with z along the axis of Vzz. These counts move charge from anions to cations, so they compare only between sites with like neighbours, and to about 0.03 electron. A positive imbalance makes Vzz more positive, but uneven p orbitals, which aren't counted, often outweigh it.", "The remaining notes are on the crystal's structure and ground state.", "Without a U, the gap in r²SCAN of a compound with moments on an open d shell can be several times too narrow."]}, "run_times": {"this_property": ["r²SCAN single point with electric field gradients (20 atoms, 80 k-points, spin-polarised): 18 s on 16 vCPUs (Intel Xeon).", "r²SCAN single point (20 atoms, 80 k-points, spin-polarised): 31 s on 16 vCPUs (Intel Xeon).", "Together these used 13 vCPU-minutes."]}}